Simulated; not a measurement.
{"material": "amorphous Ta₀.₆Zr₀.₄O₂.₃ on 4H-SiC", "family": "amorphous insulators on GaN and silicon carbide", "design": {"channel": "4H-SiC", "host": "Ta", "guest": "Zr", "share": 0.4, "nitrogen": 0}, "what": "one periodic stack of amorphous Ta₀.₆Zr₀.₄O₂.₃ and 4H-SiC(0001), with two interfaces", "formula": "Ta18Zr12C120H24O81Si120", "method": "Quenched from the melt with the learned potential PET-MAD, and partly relaxed in r²SCAN with the channel's inner planes held. The barriers use this stack's line-up, HSE06 edges for the channel, and dielectric-dependent PBE0 edges for the vibrating glass. The channel is two mirrored halves, whose backs are capped with hydrogen and face each other across a gap.", "check_against_measurements": {"summary": "Barriers for holes were compared with 18 photoemission values from three groups, mostly of simple oxides on GaN. A change of insulator within one group's values was 0.63 eV off, against 1.03 eV for predicting no change, but among the metal oxides alone it was hardly better than predicting no change. Barriers for electrons failed the same check (1.6 eV off, no better than no change), and oxynitrides, the interface's own dipole and the other properties are unchecked.", "properties": {"barrier for holes": {"bar": "missed, with an error in a change of 0.63 eV, where 0.5 was allowed and predicting no change gives 1.03", "least_change_taken_as_resolved": "0.65 eV"}}, "failed": {"barrier for electrons": "an error in a change of 1.63 eV, against a bar of 0.50 and 1.60 for predicting no change"}}, "known_limit": "Against 12 measured cases on GaN and SiC, ten of this method's conduction edges were within about 0.8 eV, as often high as low. MgO's was about 3 eV too low, and that of an oxide of Al and Ti 1.5 eV too high. So a change in the barrier for electrons between insulators was no better than predicting none.", "caveats": ["By our own rule, a cell is partly crystallised if its cations' strongest Bragg peak is over half a perfect crystal's. Glassy ones have 0.15 to 0.4 of it, and some lie between.", "The hybrid's gaps of these glasses can miss those of real films by about 2 eV either way. Silica's is 9.9 eV against a measured 8.9 (Afanas'ev and Stesmans, 2000), and MgO's barriers on GaN are 2.3 eV for holes and 0.1 for electrons, against a measured 1.2 and 2.8 (Supardan and colleagues, 2019)."], "quench_ps": 13.8, "partly_crystallised": false, "strongest_bragg_peak_of_the_cations": 0.307, "barriers_ev": {"electrons": 0.475, "holes": 1.875}, "r2scan_gap_at_one_k_point_ev": 2.442, "largest_force_left_ev_angstrom": 0.081, "structure_from_learned_potential": {"lattice_angstrom": [[9.228, 5.328, 0.0], [-9.228, 5.328, 0.0], [0.0, 0.0, 46.047]], "sites_fractional": [["Si", 0.0007, 0.5001, 0.5967], ["Si", 0.1663, 0.8364, 0.5941], ["Si", 0.9958, 0.0065, 0.5948], ["Si", 0.1682, 0.3391, 0.5955], ["Si", 0.3325, 0.6676, 0.5963], ["Si", 0.3304, 0.1686, 0.5966], ["Si", 0.5009, 0.5062, 0.5969], ["Si", 0.6674, 0.8388, 0.5956], ["Si", 0.4988, 0.0026, 0.5941], ["Si", 0.6695, 0.338, 0.5949], ["Si", 0.8369, 0.673, 0.596], ["Si", 0.8309, 0.1689, 0.5928], ["C", 0.1663, 0.6678, 0.5822], ["C", 0.3328, 0.0036, 0.5817], ["C", 0.1662, 0.1703, 0.5821], ["C", 0.3351, 0.5037, 0.5816], ["C", 0.4987, 0.835, 0.582], ["C", 0.4997, 0.3367, 0.5833], ["C", 0.669, 0.6711, 0.5826], ["C", 0.8301, 0.0022, 0.5803], ["C", 0.6647, 0.1698, 0.5805], ["C", 0.8359, 0.5051, 0.5824], ["C", 0.0, 0.8391, 0.5816], ["C", 0.9997, 0.3354, 0.5813], ["Si", 0.1666, 0.6663, 0.5409], ["Si", 0.3332, 0.0008, 0.5405], ["Si", 0.1667, 0.1674, 0.5408], ["Si", 0.3338, 0.5008, 0.5408], ["Si", 0.4996, 0.8332, 0.5407], ["Si", 0.4996, 0.334, 0.5413], ["Si", 0.667, 0.6673, 0.5411], ["Si", 0.8326, 0.9999, 0.5399], ["Si", 0.6662, 0.1671, 0.54], ["Si", 0.834, 0.5011, 0.5409], ["Si", 0.9996, 0.8342, 0.5406], ["Si", 0.0003, 0.3341, 0.5405], ["C", 0.1667, 0.5, 0.5269], ["C", 0.3333, 0.8333, 0.5269], ["C", 0.1667, 1.0, 0.5269], ["C", 0.3333, 0.3333, 0.5269], ["C", 0.5, 0.6667, 0.5269], ["C", 0.5, 0.1667, 0.5269], ["C", 0.6667, 0.5, 0.5269], ["C", 0.8333, 0.8333, 0.5269], ["C", 0.6667, 1.0, 0.5269], ["C", 0.8333, 0.3333, 0.5269], ["C", 0.0, 0.6667, 0.5269], ["C", 0.0, 0.1667, 0.5269], ["Si", 0.1667, 0.5, 0.4858], ["Si", 0.3333, 0.8333, 0.4858], ["Si", 0.1667, 1.0, 0.4858], ["Si", 0.3333, 0.3333, 0.4858], ["Si", 0.5, 0.6667, 0.4858], ["Si", 0.5, 0.1667, 0.4858], ["Si", 0.6667, 0.5, 0.4858], ["Si", 0.8333, 0.8333, 0.4858], ["Si", 0.6667, 1.0, 0.4858], ["Si", 0.8333, 0.3333, 0.4858], ["Si", 0.0, 0.6667, 0.4858], ["Si", 0.0, 0.1667, 0.4858], ["C", 0.1667, 0.6667, 0.4721], ["C", 0.3333, 0.0, 0.4721], ["C", 0.1667, 0.1667, 0.4721], ["C", 0.3333, 0.5, 0.4721], ["C", 0.5, 0.8333, 0.4721], ["C", 0.5, 0.3333, 0.4721], ["C", 0.6667, 0.6667, 0.4721], ["C", 0.8333, 0.0, 0.4721], ["C", 0.6667, 0.1667, 0.4721], ["C", 0.8333, 0.5, 0.4721], ["C", 0.0, 0.8333, 0.4721], ["C", 0.0, 0.3333, 0.4721], ["Si", 0.1667, 0.6667, 0.4311], ["Si", 0.3333, 0.0, 0.4311], ["Si", 0.1667, 0.1667, 0.4311], ["Si", 0.3333, 0.5, 0.4311], ["Si", 0.5, 0.8333, 0.4311], ["Si", 0.5, 0.3333, 0.4311], ["Si", 0.6667, 0.6667, 0.4311], ["Si", 0.8333, 0.0, 0.4311], ["Si", 0.6667, 0.1667, 0.4311], ["Si", 0.8333, 0.5, 0.4311], ["Si", 0.0, 0.8333, 0.4311], ["Si", 0.0, 0.3333, 0.4311], ["C", 1.0, 0.5, 0.4175], ["C", 0.1667, 0.8333, 0.4175], ["C", 0.0, 0.0, 0.4175], ["C", 0.1667, 0.3333, 0.4175], ["C", 0.3333, 0.6667, 0.4175], ["C", 0.3333, 0.1667, 0.4175], ["C", 0.5, 0.5, 0.4175], ["C", 0.6667, 0.8333, 0.4175], ["C", 0.5, 1.0, 0.4175], ["C", 0.6667, 0.3333, 0.4175], ["C", 0.8333, 0.6667, 0.4175], ["C", 0.8333, 0.1667, 0.4175], ["Si", 1.0, 0.5, 0.3764], ["Si", 0.1667, 0.8333, 0.3764], ["Si", 0.0, 0.0, 0.3764], ["Si", 0.1667, 0.3333, 0.3764], ["Si", 0.3333, 0.6667, 0.3764], ["Si", 0.3333, 0.1667, 0.3764], ["Si", 0.5, 0.5, 0.3764], ["Si", 0.6667, 0.8333, 0.3764], ["Si", 0.5, 1.0, 0.3764], ["Si", 0.6667, 0.3333, 0.3764], ["Si", 0.8333, 0.6667, 0.3764], ["Si", 0.8333, 0.1667, 0.3764], ["C", 0.1667, 0.6667, 0.3627], ["C", 0.3333, 0.0, 0.3627], ["C", 0.1667, 0.1667, 0.3627], ["C", 0.3333, 0.5, 0.3627], ["C", 0.5, 0.8333, 0.3627], ["C", 0.5, 0.3333, 0.3627], ["C", 0.6667, 0.6667, 0.3627], ["C", 0.8333, 0.0, 0.3627], ["C", 0.6667, 0.1667, 0.3627], ["C", 0.8333, 0.5, 0.3627], ["C", 0.0, 0.8333, 0.3627], ["C", 0.0, 0.3333, 0.3627], ["H", 0.1667, 0.6667, 0.3395], ["H", 0.3333, 0.0, 0.3395], ["H", 0.1667, 0.1667, 0.3395], ["H", 0.3333, 0.5, 0.3395], ["H", 0.5, 0.8333, 0.3395], ["H", 0.5, 0.3333, 0.3395], ["H", 0.6667, 0.6667, 0.3395], ["H", 0.8333, 0.0, 0.3395], ["H", 0.6667, 0.1667, 0.3395], ["H", 0.8333, 0.5, 0.3395], ["H", 0.0, 0.8333, 0.3395], ["H", 0.0, 0.3333, 0.3395], ["Si", 0.9982, 0.5075, 0.9994], ["Si", 0.1649, 0.8358, 0.0011], ["Si", 0.9984, 0.0048, 0.0009], ["Si", 0.164, 0.3374, 0.0019], ["Si", 0.3294, 0.6699, 0.0009], ["Si", 0.3289, 0.1676, 0.9992], ["Si", 0.4954, 0.5041, 0.0006], ["Si", 0.6676, 0.8368, 0.9992], ["Si", 0.5014, 0.0058, 0.9991], ["Si", 0.6654, 0.334, 0.9996], ["Si", 0.8291, 0.666, 0.9998], ["Si", 0.8278, 0.1682, 0.9991], ["C", 0.1647, 0.6696, 0.0146], ["C", 0.3328, 0.0036, 0.0131], ["C", 0.1657, 0.1705, 0.0143], ["C", 0.3297, 0.5035, 0.0146], ["C", 0.4995, 0.8362, 0.0125], ["C", 0.4973, 0.3352, 0.0122], ["C", 0.6642, 0.6693, 0.0134], ["C", 0.8313, 0.003, 0.0135], ["C", 0.6647, 0.1693, 0.0143], ["C", 0.8305, 0.5009, 0.0139], ["C", 0.997, 0.8358, 0.0131], ["C", 0.9964, 0.3369, 0.0126], ["Si", 0.1662, 0.6668, 0.055], ["Si", 0.3337, 0.001, 0.0544], ["Si", 0.1668, 0.1673, 0.055], ["Si", 0.3327, 0.5007, 0.0552], ["Si", 0.5002, 0.8341, 0.0542], ["Si", 0.4996, 0.3334, 0.0541], ["Si", 0.6664, 0.6673, 0.0545], ["Si", 0.8327, 0.0004, 0.0545], ["Si", 0.6664, 0.1672, 0.0547], ["Si", 0.8328, 0.4998, 0.0546], ["Si", 0.9993, 0.8336, 0.0545], ["Si", 0.9989, 0.3339, 0.0543], ["C", 0.1667, 0.5, 0.0682], ["C", 0.3333, 0.8333, 0.0682], ["C", 0.1667, 1.0, 0.0682], ["C", 0.3333, 0.3333, 0.0682], ["C", 0.5, 0.6667, 0.0682], ["C", 0.5, 0.1667, 0.0682], ["C", 0.6667, 0.5, 0.0682], ["C", 0.8333, 0.8333, 0.0682], ["C", 0.6667, 1.0, 0.0682], ["C", 0.8333, 0.3333, 0.0682], ["C", 0.0, 0.6667, 0.0682], ["C", 0.0, 0.1667, 0.0682], ["Si", 0.1667, 0.5, 0.1094], ["Si", 0.3333, 0.8333, 0.1094], ["Si", 0.1667, 1.0, 0.1094], ["Si", 0.3333, 0.3333, 0.1094], ["Si", 0.5, 0.6667, 0.1094], ["Si", 0.5, 0.1667, 0.1094], ["Si", 0.6667, 0.5, 0.1094], ["Si", 0.8333, 0.8333, 0.1094], ["Si", 0.6667, 1.0, 0.1094], ["Si", 0.8333, 0.3333, 0.1094], ["Si", 0.0, 0.6667, 0.1094], ["Si", 0.0, 0.1667, 0.1094], ["C", 0.1667, 0.6667, 0.1231], ["C", 0.3333, 0.0, 0.1231], ["C", 0.1667, 0.1667, 0.1231], ["C", 0.3333, 0.5, 0.1231], ["C", 0.5, 0.8333, 0.1231], ["C", 0.5, 0.3333, 0.1231], ["C", 0.6667, 0.6667, 0.1231], ["C", 0.8333, 0.0, 0.1231], ["C", 0.6667, 0.1667, 0.1231], ["C", 0.8333, 0.5, 0.1231], ["C", 0.0, 0.8333, 0.1231], ["C", 0.0, 0.3333, 0.1231], ["Si", 0.1667, 0.6667, 0.1641], ["Si", 0.3333, 0.0, 0.1641], ["Si", 0.1667, 0.1667, 0.1641], ["Si", 0.3333, 0.5, 0.1641], ["Si", 0.5, 0.8333, 0.1641], ["Si", 0.5, 0.3333, 0.1641], ["Si", 0.6667, 0.6667, 0.1641], ["Si", 0.8333, 0.0, 0.1641], ["Si", 0.6667, 0.1667, 0.1641], ["Si", 0.8333, 0.5, 0.1641], ["Si", 0.0, 0.8333, 0.1641], ["Si", 0.0, 0.3333, 0.1641], ["C", 1.0, 0.5, 0.1776], ["C", 0.1667, 0.8333, 0.1776], ["C", 0.0, 0.0, 0.1776], ["C", 0.1667, 0.3333, 0.1776], ["C", 0.3333, 0.6667, 0.1776], ["C", 0.3333, 0.1667, 0.1776], ["C", 0.5, 0.5, 0.1776], ["C", 0.6667, 0.8333, 0.1776], ["C", 0.5, 1.0, 0.1776], ["C", 0.6667, 0.3333, 0.1776], ["C", 0.8333, 0.6667, 0.1776], ["C", 0.8333, 0.1667, 0.1776], ["Si", 1.0, 0.5, 0.2187], ["Si", 0.1667, 0.8333, 0.2187], ["Si", 0.0, 0.0, 0.2187], ["Si", 0.1667, 0.3333, 0.2187], ["Si", 0.3333, 0.6667, 0.2187], ["Si", 0.3333, 0.1667, 0.2187], ["Si", 0.5, 0.5, 0.2187], ["Si", 0.6667, 0.8333, 0.2187], ["Si", 0.5, 1.0, 0.2187], ["Si", 0.6667, 0.3333, 0.2187], ["Si", 0.8333, 0.6667, 0.2187], ["Si", 0.8333, 0.1667, 0.2187], ["C", 0.1667, 0.6667, 0.2324], ["C", 0.3333, 0.0, 0.2324], ["C", 0.1667, 0.1667, 0.2324], ["C", 0.3333, 0.5, 0.2324], ["C", 0.5, 0.8333, 0.2324], ["C", 0.5, 0.3333, 0.2324], ["C", 0.6667, 0.6667, 0.2324], ["C", 0.8333, 0.0, 0.2324], ["C", 0.6667, 0.1667, 0.2324], ["C", 0.8333, 0.5, 0.2324], ["C", 0.0, 0.8333, 0.2324], ["C", 0.0, 0.3333, 0.2324], ["H", 0.1667, 0.6667, 0.2557], ["H", 0.3333, 0.0, 0.2557], ["H", 0.1667, 0.1667, 0.2557], ["H", 0.3333, 0.5, 0.2557], ["H", 0.5, 0.8333, 0.2557], ["H", 0.5, 0.3333, 0.2557], ["H", 0.6667, 0.6667, 0.2557], ["H", 0.8333, 0.0, 0.2557], ["H", 0.6667, 0.1667, 0.2557], ["H", 0.8333, 0.5, 0.2557], ["H", 0.0, 0.8333, 0.2557], ["H", 0.0, 0.3333, 0.2557], ["O", 0.4735, 0.9232, 0.8676], ["Zr", 0.3596, 0.0242, 0.8819], ["O", 0.8139, 0.1609, 0.6285], ["O", 0.2693, 0.8533, 0.9113], ["O", 0.1936, 0.2598, 0.8314], ["O", 0.7014, 0.1621, 0.845], ["O", 0.6711, 0.3293, 0.9637], ["O", 0.8823, 0.6795, 0.6953], ["O", 0.785, 0.3954, 0.7461], ["O", 0.2771, 0.6277, 0.8667], ["O", 0.6805, 0.8436, 0.9633], ["Zr", 0.2752, 0.1169, 0.8245], ["O", 0.7886, 0.9021, 0.6859], ["O", 0.2189, 0.7689, 0.7907], ["O", 0.3198, 0.162, 0.6321], ["Zr", 0.3202, 0.7548, 0.835], ["O", 0.1578, 0.8355, 0.6295], ["O", 0.0065, 0.6259, 0.9111], ["O", 0.508, 0.5291, 0.6321], ["Ta", 0.6725, 0.3398, 0.843], ["O", 0.8108, 0.163, 0.9642], ["O", 0.3148, 0.5503, 0.6856], ["O", 0.1278, 0.669, 0.674], ["Ta", 0.1712, 0.7009, 0.9366], ["O", 0.6542, 0.7911, 0.8724], ["O", 0.8986, 0.1656, 0.7504], ["Ta", 0.6273, 0.1678, 0.6547], ["Ta", 0.6641, 0.9774, 0.8537], ["O", 0.53, 0.4205, 0.7388], ["O", 0.1693, 0.3394, 0.9651], ["Zr", 0.3223, 0.3975, 0.7924], ["O", 0.1947, 0.5436, 0.9191], ["Ta", 0.7454, 0.6738, 0.8725], ["Zr", 0.6163, 0.7657, 0.7847], ["O", 0.2443, 0.7164, 0.7302], ["Ta", 0.1596, 0.1811, 0.9421], ["O", 0.1676, 0.8268, 0.9659], ["O", 0.3315, 0.5014, 0.7497], ["O", 0.838, 0.8236, 0.9103], ["Ta", 0.9825, 0.0528, 0.7674], ["O", 0.314, 0.6613, 0.9648], ["Zr", 0.6924, 0.4925, 0.7712], ["O", 0.0029, 0.5327, 0.9642], ["Zr", 0.0317, 0.7687, 0.8139], ["O", 0.7011, 0.3709, 0.8041], ["O", 0.6367, 0.5064, 0.8501], ["Zr", 0.2891, 0.1224, 0.6742], ["O", 0.5051, 0.6756, 0.9178], ["O", 0.8455, 0.4393, 0.8631], ["O", 0.5532, 0.5574, 0.7934], ["Ta", 0.3072, 0.79, 0.6937], ["O", 0.0014, 0.4104, 0.703], ["O", 0.1709, 0.3541, 0.6304], ["O", 0.2006, 0.087, 0.8697], ["O", 0.3067, 0.2861, 0.6985], ["Ta", 0.2698, 0.6578, 0.7678], ["Ta", 0.8001, 0.7765, 0.7129], ["O", 0.8082, 0.3275, 0.9184], ["O", 0.0489, 0.1249, 0.9085], ["Ta", 0.9321, 0.3542, 0.7397], ["O", 0.5175, 0.0222, 0.9641], ["O", 0.1522, 0.2318, 0.7722], ["O", 0.0865, 0.6395, 0.8379], ["O", 0.0267, 0.2157, 0.6747], ["O", 0.5036, 0.0129, 0.6302], ["O", 0.7082, 0.5499, 0.9052], ["Ta", 0.6894, 0.8448, 0.922], ["O", 0.6842, 0.3321, 0.6305], ["O", 0.337, 0.6639, 0.6321], ["O", 0.7074, 0.7057, 0.749], ["Ta", 0.0671, 0.1706, 0.8663], ["O", 0.0911, 0.9807, 0.7988], ["O", 0.3041, 0.9578, 0.6957], ["O", 0.4724, 0.5122, 0.9658], ["O", 0.2622, 0.9215, 0.8385], ["Ta", 0.0146, 0.7567, 0.6596], ["O", 0.7418, 0.1291, 0.6794], ["O", 0.9117, 0.7627, 0.85], ["O", 0.5108, 0.1419, 0.9113], ["Ta", 0.665, 0.1574, 0.9349], ["O", 0.0762, 0.4808, 0.765], ["Ta", 0.8697, 0.0644, 0.6591], ["O", 0.8179, 0.65, 0.9651], ["O", 0.4714, 0.1966, 0.852], ["O", 0.4048, 0.2691, 0.7975], ["O", 0.0757, 0.9401, 0.6734], ["O", 0.9595, 0.937, 0.7347], ["Zr", 0.5098, 0.6856, 0.6577], ["O", 0.8793, 0.6577, 0.7861], ["O", 0.5668, 0.8593, 0.8215], ["O", 0.817, 0.9418, 0.7899], ["Zr", 0.8133, 0.5083, 0.935], ["O", 0.012, 0.0309, 0.9655], ["O", 0.3084, 0.3479, 0.9189], ["Zr", 0.0599, 0.5232, 0.8754], ["O", 0.306, 0.1616, 0.9632], ["O", 0.5864, 0.6278, 0.6965], ["Ta", 0.4172, 0.4674, 0.7163], ["O", 0.0536, 0.3332, 0.8732], ["O", 0.6666, 0.8469, 0.6314], ["Ta", 0.3495, 0.5225, 0.936], ["O", 0.8797, 0.044, 0.8544], ["O", 0.492, 0.8419, 0.682], ["O", 0.6957, 0.0184, 0.9095], ["O", 0.5091, 0.1989, 0.6785], ["O", 0.4763, 0.7903, 0.7624], ["O", 0.0053, 0.492, 0.6321], ["Zr", 0.1181, 0.4451, 0.6629], ["O", 0.8597, 0.6872, 0.6321], ["O", 0.319, 0.5907, 0.8047], ["O", 0.9701, 0.0173, 0.6296]]}, "structure_after_r2scan": {"lattice_angstrom": [[9.228, 5.328, 0.0], [-9.228, 5.328, 0.0], [0.0, 0.0, 46.047]], "sites_fractional": [["Si", 0.0018, 0.4971, 0.5965], ["Si", 0.168, 0.8333, 0.5939], ["Si", 0.9968, 0.0032, 0.5945], ["Si", 0.1692, 0.3362, 0.595], ["Si", 0.3348, 0.6656, 0.596], ["Si", 0.3307, 0.165, 0.5962], ["Si", 0.502, 0.5024, 0.5962], ["Si", 0.6686, 0.8356, 0.5952], ["Si", 0.5002, 1.0, 0.5939], ["Si", 0.6703, 0.3344, 0.595], ["Si", 0.8384, 0.6694, 0.5957], ["Si", 0.8322, 0.1655, 0.5929], ["C", 0.1676, 0.6652, 0.5821], ["C", 0.3339, 0.0007, 0.5815], ["C", 0.167, 0.1677, 0.5819], ["C", 0.3361, 0.5013, 0.5813], ["C", 0.5003, 0.8332, 0.5818], ["C", 0.5006, 0.3334, 0.5833], ["C", 0.6705, 0.6683, 0.5824], ["C", 0.8314, 0.9996, 0.5802], ["C", 0.6662, 0.1672, 0.5805], ["C", 0.8363, 0.5017, 0.5824], ["C", 0.0016, 0.8366, 0.5817], ["C", 0.0003, 0.3326, 0.5813], ["Si", 0.1668, 0.6657, 0.5409], ["Si", 0.3334, 0.0002, 0.5404], ["Si", 0.1668, 0.1669, 0.5408], ["Si", 0.3339, 0.5003, 0.5407], ["Si", 0.4999, 0.8329, 0.5407], ["Si", 0.4997, 0.3333, 0.5412], ["Si", 0.6675, 0.6669, 0.541], ["Si", 0.8327, 0.9995, 0.5399], ["Si", 0.6664, 0.1667, 0.54], ["Si", 0.8341, 0.5003, 0.5409], ["Si", 0.9999, 0.8338, 0.5406], ["Si", 0.0002, 0.3335, 0.5405], ["C", 0.1667, 0.5, 0.5269], ["C", 0.3333, 0.8333, 0.5269], ["C", 0.1667, 1.0, 0.5269], ["C", 0.3333, 0.3333, 0.5269], ["C", 0.5, 0.6667, 0.5269], ["C", 0.5, 0.1667, 0.5269], ["C", 0.6667, 0.5, 0.5269], ["C", 0.8333, 0.8333, 0.5269], ["C", 0.6667, 1.0, 0.5269], ["C", 0.8333, 0.3333, 0.5269], ["C", 0.0, 0.6667, 0.5269], ["C", 0.0, 0.1667, 0.5269], ["Si", 0.1667, 0.5, 0.4858], ["Si", 0.3333, 0.8333, 0.4858], ["Si", 0.1667, 1.0, 0.4858], ["Si", 0.3333, 0.3333, 0.4858], ["Si", 0.5, 0.6667, 0.4858], ["Si", 0.5, 0.1667, 0.4858], ["Si", 0.6667, 0.5, 0.4858], ["Si", 0.8333, 0.8333, 0.4858], ["Si", 0.6667, 1.0, 0.4858], ["Si", 0.8333, 0.3333, 0.4858], ["Si", 0.0, 0.6667, 0.4858], ["Si", 0.0, 0.1667, 0.4858], ["C", 0.1667, 0.6667, 0.4721], ["C", 0.3333, 0.0, 0.4721], ["C", 0.1667, 0.1667, 0.4721], ["C", 0.3333, 0.5, 0.4721], ["C", 0.5, 0.8333, 0.4721], ["C", 0.5, 0.3333, 0.4721], ["C", 0.6667, 0.6667, 0.4721], ["C", 0.8333, 0.0, 0.4721], ["C", 0.6667, 0.1667, 0.4721], ["C", 0.8333, 0.5, 0.4721], ["C", 0.0, 0.8333, 0.4721], ["C", 0.0, 0.3333, 0.4721], ["Si", 0.1667, 0.6667, 0.4311], ["Si", 0.3333, 0.0, 0.4311], ["Si", 0.1667, 0.1667, 0.4311], ["Si", 0.3333, 0.5, 0.4311], ["Si", 0.5, 0.8333, 0.4311], ["Si", 0.5, 0.3333, 0.4311], ["Si", 0.6667, 0.6667, 0.4311], ["Si", 0.8333, 0.0, 0.4311], ["Si", 0.6667, 0.1667, 0.4311], ["Si", 0.8333, 0.5, 0.4311], ["Si", 0.0, 0.8333, 0.4311], ["Si", 0.0, 0.3333, 0.4311], ["C", 1.0, 0.5, 0.4175], ["C", 0.1667, 0.8333, 0.4175], ["C", 0.0, 0.0, 0.4175], ["C", 0.1667, 0.3333, 0.4175], ["C", 0.3333, 0.6667, 0.4175], ["C", 0.3333, 0.1667, 0.4175], ["C", 0.5, 0.5, 0.4175], ["C", 0.6667, 0.8333, 0.4175], ["C", 0.5, 1.0, 0.4175], ["C", 0.6667, 0.3333, 0.4175], ["C", 0.8333, 0.6667, 0.4175], ["C", 0.8333, 0.1667, 0.4175], ["Si", 1.0, 0.5, 0.3764], ["Si", 0.1667, 0.8333, 0.3764], ["Si", 0.0, 0.0, 0.3764], ["Si", 0.1667, 0.3333, 0.3764], ["Si", 0.3333, 0.6667, 0.3764], ["Si", 0.3333, 0.1667, 0.3764], ["Si", 0.5, 0.5, 0.3764], ["Si", 0.6667, 0.8333, 0.3764], ["Si", 0.5, 1.0, 0.3764], ["Si", 0.6667, 0.3333, 0.3764], ["Si", 0.8333, 0.6667, 0.3764], ["Si", 0.8333, 0.1667, 0.3764], ["C", 0.1667, 0.6667, 0.3627], ["C", 0.3333, 0.0, 0.3627], ["C", 0.1667, 0.1667, 0.3627], ["C", 0.3333, 0.5, 0.3627], ["C", 0.5, 0.8333, 0.3627], ["C", 0.5, 0.3333, 0.3627], ["C", 0.6667, 0.6667, 0.3627], ["C", 0.8333, 0.0, 0.3627], ["C", 0.6667, 0.1667, 0.3627], ["C", 0.8333, 0.5, 0.3627], ["C", 0.0, 0.8333, 0.3627], ["C", 0.0, 0.3333, 0.3627], ["H", 0.1667, 0.6667, 0.3395], ["H", 0.3333, 0.0, 0.3395], ["H", 0.1667, 0.1667, 0.3395], ["H", 0.3333, 0.5, 0.3395], ["H", 0.5, 0.8333, 0.3395], ["H", 0.5, 0.3333, 0.3395], ["H", 0.6667, 0.6667, 0.3395], ["H", 0.8333, 0.0, 0.3395], ["H", 0.6667, 0.1667, 0.3395], ["H", 0.8333, 0.5, 0.3395], ["H", 0.0, 0.8333, 0.3395], ["H", 0.0, 0.3333, 0.3395], ["Si", 0.9991, 0.5027, 0.9998], ["Si", 0.1657, 0.8316, 0.0006], ["Si", 0.9984, 0.0004, 0.0009], ["Si", 0.1648, 0.3332, 0.0017], ["Si", 0.3307, 0.6658, 0.0008], ["Si", 0.3304, 0.1632, 0.9995], ["Si", 0.4966, 0.5, 0.0007], ["Si", 0.6686, 0.8321, 0.9993], ["Si", 0.5029, 0.0015, 0.999], ["Si", 0.6662, 0.3289, 0.9995], ["Si", 0.8291, 0.661, 0.9995], ["Si", 0.8295, 0.1636, 0.9997], ["C", 0.1659, 0.6663, 0.0144], ["C", 0.3337, 0.9993, 0.0129], ["C", 0.1665, 0.1668, 0.0142], ["C", 0.3305, 0.4996, 0.0144], ["C", 0.5004, 0.8324, 0.0124], ["C", 0.4985, 0.3316, 0.0121], ["C", 0.6651, 0.6654, 0.0135], ["C", 0.8319, 0.9987, 0.0137], ["C", 0.6657, 0.1654, 0.0143], ["C", 0.8311, 0.4969, 0.0138], ["C", 0.9976, 0.8317, 0.0128], ["C", 0.9977, 0.3331, 0.0127], ["Si", 0.1664, 0.6663, 0.055], ["Si", 0.3338, 0.0001, 0.0543], ["Si", 0.1669, 0.1667, 0.055], ["Si", 0.3326, 0.5, 0.0551], ["Si", 0.5003, 0.8333, 0.0542], ["Si", 0.4999, 0.3327, 0.0541], ["Si", 0.6665, 0.6665, 0.0545], ["Si", 0.8327, 0.9995, 0.0546], ["Si", 0.6665, 0.1665, 0.0547], ["Si", 0.8328, 0.499, 0.0545], ["Si", 0.9992, 0.8327, 0.0543], ["Si", 0.9992, 0.3333, 0.0544], ["C", 0.1667, 0.5, 0.0682], ["C", 0.3333, 0.8333, 0.0682], ["C", 0.1667, 1.0, 0.0682], ["C", 0.3333, 0.3333, 0.0682], ["C", 0.5, 0.6667, 0.0682], ["C", 0.5, 0.1667, 0.0682], ["C", 0.6667, 0.5, 0.0682], ["C", 0.8333, 0.8333, 0.0682], ["C", 0.6667, 1.0, 0.0682], ["C", 0.8333, 0.3333, 0.0682], ["C", 0.0, 0.6667, 0.0682], ["C", 0.0, 0.1667, 0.0682], ["Si", 0.1667, 0.5, 0.1094], ["Si", 0.3333, 0.8333, 0.1094], ["Si", 0.1667, 1.0, 0.1094], ["Si", 0.3333, 0.3333, 0.1094], ["Si", 0.5, 0.6667, 0.1094], ["Si", 0.5, 0.1667, 0.1094], ["Si", 0.6667, 0.5, 0.1094], ["Si", 0.8333, 0.8333, 0.1094], ["Si", 0.6667, 1.0, 0.1094], ["Si", 0.8333, 0.3333, 0.1094], ["Si", 0.0, 0.6667, 0.1094], ["Si", 0.0, 0.1667, 0.1094], ["C", 0.1667, 0.6667, 0.1231], ["C", 0.3333, 0.0, 0.1231], ["C", 0.1667, 0.1667, 0.1231], ["C", 0.3333, 0.5, 0.1231], ["C", 0.5, 0.8333, 0.1231], ["C", 0.5, 0.3333, 0.1231], ["C", 0.6667, 0.6667, 0.1231], ["C", 0.8333, 0.0, 0.1231], ["C", 0.6667, 0.1667, 0.1231], ["C", 0.8333, 0.5, 0.1231], ["C", 0.0, 0.8333, 0.1231], ["C", 0.0, 0.3333, 0.1231], ["Si", 0.1667, 0.6667, 0.1641], ["Si", 0.3333, 0.0, 0.1641], ["Si", 0.1667, 0.1667, 0.1641], ["Si", 0.3333, 0.5, 0.1641], ["Si", 0.5, 0.8333, 0.1641], ["Si", 0.5, 0.3333, 0.1641], ["Si", 0.6667, 0.6667, 0.1641], ["Si", 0.8333, 0.0, 0.1641], ["Si", 0.6667, 0.1667, 0.1641], ["Si", 0.8333, 0.5, 0.1641], ["Si", 0.0, 0.8333, 0.1641], ["Si", 0.0, 0.3333, 0.1641], ["C", 1.0, 0.5, 0.1776], ["C", 0.1667, 0.8333, 0.1776], ["C", 0.0, 0.0, 0.1776], ["C", 0.1667, 0.3333, 0.1776], ["C", 0.3333, 0.6667, 0.1776], ["C", 0.3333, 0.1667, 0.1776], ["C", 0.5, 0.5, 0.1776], ["C", 0.6667, 0.8333, 0.1776], ["C", 0.5, 1.0, 0.1776], ["C", 0.6667, 0.3333, 0.1776], ["C", 0.8333, 0.6667, 0.1776], ["C", 0.8333, 0.1667, 0.1776], ["Si", 1.0, 0.5, 0.2187], ["Si", 0.1667, 0.8333, 0.2187], ["Si", 0.0, 0.0, 0.2187], ["Si", 0.1667, 0.3333, 0.2187], ["Si", 0.3333, 0.6667, 0.2187], ["Si", 0.3333, 0.1667, 0.2187], ["Si", 0.5, 0.5, 0.2187], ["Si", 0.6667, 0.8333, 0.2187], ["Si", 0.5, 1.0, 0.2187], ["Si", 0.6667, 0.3333, 0.2187], ["Si", 0.8333, 0.6667, 0.2187], ["Si", 0.8333, 0.1667, 0.2187], ["C", 0.1667, 0.6667, 0.2324], ["C", 0.3333, 0.0, 0.2324], ["C", 0.1667, 0.1667, 0.2324], ["C", 0.3333, 0.5, 0.2324], ["C", 0.5, 0.8333, 0.2324], ["C", 0.5, 0.3333, 0.2324], ["C", 0.6667, 0.6667, 0.2324], ["C", 0.8333, 0.0, 0.2324], ["C", 0.6667, 0.1667, 0.2324], ["C", 0.8333, 0.5, 0.2324], ["C", 0.0, 0.8333, 0.2324], ["C", 0.0, 0.3333, 0.2324], ["H", 0.1667, 0.6667, 0.2557], ["H", 0.3333, 0.0, 0.2557], ["H", 0.1667, 0.1667, 0.2557], ["H", 0.3333, 0.5, 0.2557], ["H", 0.5, 0.8333, 0.2557], ["H", 0.5, 0.3333, 0.2557], ["H", 0.6667, 0.6667, 0.2557], ["H", 0.8333, 0.0, 0.2557], ["H", 0.6667, 0.1667, 0.2557], ["H", 0.8333, 0.5, 0.2557], ["H", 0.0, 0.8333, 0.2557], ["H", 0.0, 0.3333, 0.2557], ["O", 0.4833, 0.9013, 0.8673], ["Zr", 0.3701, 0.0048, 0.8817], ["O", 0.8153, 0.154, 0.6287], ["O", 0.2773, 0.8349, 0.9107], ["O", 0.2025, 0.2363, 0.8307], ["O", 0.7101, 0.1392, 0.8435], ["O", 0.673, 0.3194, 0.9636], ["O", 0.8828, 0.6607, 0.6942], ["O", 0.7911, 0.3693, 0.7463], ["O", 0.2856, 0.6019, 0.8671], ["O", 0.6828, 0.8335, 0.9634], ["Zr", 0.2851, 0.0938, 0.824], ["O", 0.7947, 0.8901, 0.686], ["O", 0.2281, 0.7449, 0.7914], ["O", 0.3172, 0.153, 0.6317], ["Zr", 0.3296, 0.73, 0.8355], ["O", 0.163, 0.8286, 0.6294], ["O", 0.0098, 0.6131, 0.9112], ["O", 0.5093, 0.5221, 0.6315], ["Ta", 0.6827, 0.3186, 0.8426], ["O", 0.8168, 0.1548, 0.9646], ["O", 0.3167, 0.5453, 0.6855], ["O", 0.1304, 0.6534, 0.6742], ["Ta", 0.1729, 0.6902, 0.9373], ["O", 0.6651, 0.7714, 0.872], ["O", 0.9112, 0.1445, 0.7499], ["Ta", 0.6299, 0.1613, 0.6546], ["Ta", 0.6738, 0.9565, 0.8533], ["O", 0.539, 0.401, 0.7376], ["O", 0.172, 0.3332, 0.9647], ["Zr", 0.3306, 0.3746, 0.7925], ["O", 0.1926, 0.529, 0.9195], ["Ta", 0.7538, 0.6527, 0.8726], ["Zr", 0.6269, 0.7429, 0.7847], ["O", 0.2569, 0.7121, 0.7317], ["Ta", 0.1633, 0.1711, 0.9427], ["O", 0.1683, 0.8203, 0.9653], ["O", 0.3398, 0.4827, 0.7494], ["O", 0.841, 0.7996, 0.9109], ["Ta", 0.994, 0.0304, 0.7669], ["O", 0.316, 0.6541, 0.9645], ["Zr", 0.7015, 0.4688, 0.7709], ["O", 0.0046, 0.5241, 0.9643], ["Zr", 0.0418, 0.7453, 0.8145], ["O", 0.7093, 0.3454, 0.8036], ["O", 0.6492, 0.4866, 0.8491], ["Zr", 0.2873, 0.107, 0.6732], ["O", 0.507, 0.6625, 0.9171], ["O", 0.8564, 0.4143, 0.8625], ["O", 0.5619, 0.5332, 0.7924], ["Ta", 0.3123, 0.7715, 0.6939], ["O", 0.0057, 0.3934, 0.7032], ["O", 0.172, 0.3501, 0.63], ["O", 0.2137, 0.0677, 0.869], ["O", 0.3115, 0.2766, 0.6971], ["Ta", 0.2801, 0.6378, 0.7676], ["Ta", 0.8048, 0.7598, 0.712], ["O", 0.8156, 0.315, 0.9189], ["O", 0.0611, 0.1001, 0.9082], ["Ta", 0.94, 0.3316, 0.7398], ["O", 0.5216, 0.0144, 0.9639], ["O", 0.1659, 0.2092, 0.7711], ["O", 0.0977, 0.6177, 0.8389], ["O", 0.0304, 0.2041, 0.6741], ["O", 0.5054, 0.0091, 0.6301], ["O", 0.7103, 0.5242, 0.9045], ["Ta", 0.6949, 0.8262, 0.9225], ["O", 0.6836, 0.3252, 0.6306], ["O", 0.3437, 0.6627, 0.6318], ["O", 0.7165, 0.6855, 0.7484], ["Ta", 0.0785, 0.1504, 0.8665], ["O", 0.1031, 0.9564, 0.798], ["O", 0.3043, 0.9372, 0.6924], ["O", 0.4753, 0.5049, 0.9657], ["O", 0.2716, 0.899, 0.8384], ["Ta", 0.0192, 0.7424, 0.6588], ["O", 0.7439, 0.1198, 0.6794], ["O", 0.9221, 0.7415, 0.8505], ["O", 0.5217, 0.1258, 0.9102], ["Ta", 0.6737, 0.1427, 0.9351], ["O", 0.0876, 0.4606, 0.7642], ["Ta", 0.8702, 0.0541, 0.6593], ["O", 0.8171, 0.6403, 0.9647], ["O", 0.4825, 0.174, 0.8508], ["O", 0.4129, 0.2462, 0.7967], ["O", 0.0736, 0.9241, 0.6731], ["O", 0.9702, 0.917, 0.7341], ["Zr", 0.5134, 0.677, 0.6571], ["O", 0.8865, 0.633, 0.7869], ["O", 0.5787, 0.8386, 0.8212], ["O", 0.8288, 0.9199, 0.7894], ["Zr", 0.8169, 0.4952, 0.936], ["O", 0.0106, 0.0241, 0.9654], ["O", 0.3093, 0.3382, 0.9187], ["Zr", 0.0684, 0.5024, 0.8768], ["O", 0.3094, 0.1538, 0.9633], ["O", 0.5907, 0.614, 0.6958], ["Ta", 0.4277, 0.4519, 0.7161], ["O", 0.0666, 0.3135, 0.8736], ["O", 0.6688, 0.8406, 0.6313], ["Ta", 0.3511, 0.5116, 0.9362], ["O", 0.891, 0.0256, 0.8543], ["O", 0.4989, 0.833, 0.682], ["O", 0.7055, 0.003, 0.9102], ["O", 0.5072, 0.1865, 0.6782], ["O", 0.4883, 0.7679, 0.7623], ["O", 0.0064, 0.4889, 0.632], ["Zr", 0.1193, 0.436, 0.6627], ["O", 0.8637, 0.6807, 0.6318], ["O", 0.331, 0.5707, 0.8047], ["O", 0.9711, 0.0101, 0.6294]]}, "definitions": "The barrier for holes is the channel's valence edge less the insulator's, and that for electrons is the insulator's conduction edge less the channel's. By our own rule, the glass's valence edge passes over one filled level for every 20 anions, which in oxides usually puts it 0.2 to 0.7 eV under the highest, and with nitrogen can put it further. Its conduction edge passes over up to as many empty levels that are spread over fewer than ten atoms.", "run_times": ["r²SCAN and HSE06 on the channel's crystal (8 atoms): 8 s on 16 vCPUs (Intel Xeon).", "melt, quench and vibrations of the glass with PET-MAD, 6 runs (99 atoms): 1,758 to 2,033 s each on 4 vCPUs (AMD EPYC).", "r²SCAN relaxation of the glass in the DFT code, 6 runs (99 atoms): 160 to 727 s each on 16 vCPUs (AMD EPYC, Intel Xeon).", "levels of the glass in the DFT code, once with HSE06 and twice with dielectric-dependent PBE0, 6 runs (99 atoms): 276 to 419 s each on 16 vCPUs (AMD EPYC, Intel Xeon).", "melt and quench of the insulator on the channel with PET-MAD, 10 runs (279 atoms): 811 to 1,523 s each on 16 vCPUs (AMD EPYC).", "r²SCAN relaxation of the stack in the DFT code, 10 runs (375 atoms): 249 to 514 s each on 16 vCPUs (Intel Xeon)."]}